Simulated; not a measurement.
{"formula": "ZnTiSiO5", "space_group": "Cc", "property": "dielectric response", "method": {"name": "r²SCAN perturbation theory, at 0 K", "program": "dft", "known_error": "In our tests against measurements, in r²SCAN, electronic permittivities under 5, in transition metals' compounds, were typically 10% off (4 crystals), and static ones under 20 were 4% off (85, mostly measured at room temperature)."}, "notes": ["The indices and the reflectance, at normal incidence, hold well below the gap and above the vibrations, and the polarisability is by Clausius and Mossotti's relation. A single permittivity is a mean over directions, and the single index and the reflectance follow from the mean electronic permittivity. The principal indices are listed lowest first, and the birefringence is their spread.", "Tensors have x along a and y in the plane of a and b, and a Born tensor is that of the atom at its site's listed position, with a row for each direction of the field. An element's sites are numbered in the structure's order.", "The listed frequencies are harmonic, at Γ and transverse, with each degenerate set given once. Stability away from Γ wasn't calculated.", "The static permittivity is for a cell that keeps its shape, so it leaves out any part from a piezoelectric strain.", "The remaining notes are on the crystal's structure and ground state.", "In a wide-gap oxide of Ti, V, Nb, Ta, Mo or W, the gap in r²SCAN is typically 0 to 15% below the measured edge of absorption, by our tests."], "values": {"static_permittivity": 14.0, "electronic_permittivity": 3.88, "ionic_permittivity": 10.1, "refractive_index": 1.97, "principal_refractive_indices": [1.933, 1.96, 2.013], "birefringence": 0.08, "reflectance_below_the_gap": 0.107, "electronic_polarisability_Å3_per_formula_unit": 11.0, "static_permittivity_tensor": [[13.2, 0, -3.3], [0, 10.3, 0], [-3.3, 0, 18.5]], "electronic_permittivity_tensor": [[3.86, 0, -0.15], [0, 3.84, 0], [-0.15, 0, 3.93]], "born_charges_e": [{"site": "Zn", "mean": 2.13, "tensor": [[2.17, 0.16, -0.21], [0.51, 2.36, 0.07], [0.01, 0.21, 1.87]]}, {"site": "Ti", "mean": 5.3, "tensor": [[5.32, -0.4, -0.7], [-0.01, 4.79, 0.07], [-0.45, 0.51, 5.78]]}, {"site": "Si", "mean": 3.87, "tensor": [[3.94, -0.31, 0.62], [0.07, 4.11, 0.31], [-0.21, 0.05, 3.55]]}, {"site": "O1", "mean": -2.25, "tensor": [[-1.77, 0.39, 0.69], [0.14, -3.05, -0.73], [0.65, -0.56, -1.93]]}, {"site": "O2", "mean": -2.48, "tensor": [[-1.77, 0.14, 1.39], [0.01, -1.69, -0.22], [1.34, -0.54, -3.98]]}, {"site": "O3", "mean": -2.15, "tensor": [[-1.93, -0.1, 0.16], [-0.17, -2.59, 0.9], [0.21, 1.12, -1.94]]}, {"site": "O4", "mean": -2.24, "tensor": [[-3.42, 0.67, -1.08], [0.76, -1.63, 0.41], [-0.87, 0.39, -1.69]]}, {"site": "O5", "mean": -2.16, "tensor": [[-2.54, 0.46, -0.88], [0.52, -2.28, 0.54], [-0.69, 0.45, -1.67]]}], "infrared_active_frequencies_cm-1": [62, 88, 97, 111, 124, 138, 171, 174, 196, 212, 224, 255, 267, 287, 288, 304, 314, 327, 336, 346, 388, 393, 404, 405, 422, 428, 451, 458, 487, 493, 518, 563, 581, 589, 610, 627, 732, 873, 880, 896, 897, 920, 940, 967, 1017], "permittivity_that_each_adds": [0.04, 0.27, 0.01, 0.44, 0.0, 0.94, 0.25, 0.0, 0.15, 1.62, 0.15, 0.01, 0.0, 0.0, 0.75, 0.36, 0.06, 0.0, 1.05, 0.0, 0.01, 1.02, 0.01, 0.01, 0.57, 0.27, 0.12, 0.37, 0.18, 0.0, 0.02, 0.05, 0.01, 0.37, 0.01, 0.16, 0.04, 0.23, 0.13, 0.07, 0.18, 0.15, 0.01, 0.06, 0.0], "other_optical_frequencies_cm-1": [], "highest_polar_longitudinal_frequency_cm-1": 1067}, "structure": {"cell": {"a": 7.099, "b": 8.088, "c": 7.268, "beta": 115.95}, "sites": [["Zn", "4a", 0, 0.2072, 0], ["Ti", "4a", 0.1207, 0.4926, 0.3513], ["Si", "4a", 0.1398, 0.154, 0.6275], ["O", "4a", 0.0749, 0.2723, 0.773], ["O", "4a", 0.1373, 0.4114, 0.1265], ["O", "4a", 0.2091, 0.2741, 0.4873], ["O", "4a", 0.3397, 0.0425, 0.7721], ["O", "4a", 0.4517, 0.4715, 0.9916]], "relaxed_in": "r²SCAN", "starting_structure": "a calculated one from the Alexandria database"}, "ground_state": {"method": "r²SCAN", "program": "dft", "energy_above_hull_meV_per_atom": 52, "magnetic_order": "none"}, "notes_on_the_results": {"notes": ["Of the 10.1 that the ions add to the mean permittivity, 1.62 comes from the vibration at 212 cm⁻¹ (kinetic energy 55% Ti and 32% O), 1.05 from that at 336 cm⁻¹ (57% O and 33% Ti) and 1.02 from that at 393 cm⁻¹ (57% O and 40% Ti). The lowest vibration that adds 0.1 or more is at 88 cm⁻¹ (66% Zn and 21% O), and adds 0.27. The polar vibrations' mean frequency, weighted by what each adds and taken over inverse squares, is 218 cm⁻¹. That leaves out those under 88 cm⁻¹, which together add only 0.04.", "The lowest optical vibration's kinetic energy is 50% O and 43% Zn, and the highest one's 73% O and 26% Si."]}, "run_times": {"this_property": ["r²SCAN DFPT Γ-point phonons, permittivity and Born charges with their ground state (16 atoms, 63 k-points, further k-points of its own for the field's response): 93 s on 16 vCPUs (Intel Xeon)."]}}